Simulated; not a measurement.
{"fragment": "Cl", "formula": "Cl", "covered_by": "Cl*, 6 in the cell, or 6.0 a nm²", "face": "Rh(111)", "about": "Part of a network of reactions for the thermal atomic layer deposition of Rh on itself. The slab was cut from the crystal at rev-vdW-DF2's lattice (a = 3.811 Å), and is 6.6 Å thick, with its lowest 50% of atoms held. In rev-vdW-DF2's tests of this slab with Cl, CO and an adatom, a finer k-mesh than the energies' moved an energy of adsorption by up to 0.01 eV (0.6%), a wider cell (where the site was the same) by 0.04 eV (2.1%), and more held layers by 0.06 eV (3.0%), where the percentages are of those energies' mean size. The clean slab has no moment in rev-vdW-DF2, but r²SCAN+rVV10 has a magnetic state that is 3 meV an atom lower, which isn't used.", "method": "Plane-wave PAW DFT in our DFT code. rev-vdW-DF2 made the structures and vibrations, from starts that learned potentials proposed, and r²SCAN+rVV10, optB88-vdW and RPBE are single points on those structures. optB88-vdW is close kin to rev-vdW-DF2, so their agreement shows little. RPBE has no dispersion, so it binds large fragments too weakly, to the slab and to each other. A star marks what is adsorbed. Energies are electronic, with no zero-point energy unless they say so. PET-MAD ran with D3 dispersion. The slab is Rh64, with its lowest 32 atoms held, in a cell of 1.01 nm² by 22.5 Å, with a dipole correction. Its k-mesh is 2×2 shifted for structures and 3×3 shifted for energies, which are extrapolated from a Gaussian smearing of 0.2 eV. Each energy had a search for lower electronic states. rev-vdW-DF2's also tested for a magnet, and the other methods have spin only where it found one. In a bond or a structure the slab's atoms are marked (s) and the layer's (l), and z is from the slab's highest atom under the layer alone. Atoms count as bonded within 1.22 times the sum of their covalent radii plus 0.1 Å, and hollows of different stacking aren't told apart. Wavenumbers are with the slab held still, so by the reduced mass the stretch of a bond to one of its atoms is too low, by up to about half where that atom is much the lighter. The layer is held still too, so the stretch of a heavy atom's bond to one of its light atoms can be several times too low. The layer's copies are spectators, and whatever the equation names is added to them. Every structure has that same count, which stay whole on the slab but are arranged anew, and its energy is taken against the layer alone, as its own search arranged it, which needn't be the lowest way. What is added can squeeze the spectators into the rest of a small cell, which can cost more than on a wide face at this coverage. Only a metal atom that is added, bare or in a complex, may bond to spectators, and not if one of its ligands is their like. Any other bond to one counts as another species, and so as another step. Whether such a layer would form, or last at a process's temperature, isn't tested here.", "the_layer_alone_in_rev-vdW-DF2": {"copies_by_their_bonds": {"Cl to 3 Rh": 4, "Cl to 2 Rh": 2}}, "known_errors": ["Against 9 binding energies of H, O and small molecules on Ru, Rh and Ir, derived from measurements, the mean absolute error was 0.33 eV (29% of the mean size) in rev-vdW-DF2, 0.49 (43%) in r²SCAN+rVV10, 0.33 (29%) in optB88-vdW and 0.29 (25%) in RPBE. In rev-vdW-DF2, all of them were too strong. RPBE's error is mostly that of NH₃ and two alkanes, which it binds too weakly or not at all. In rev-vdW-DF2, 7 differences between them of over 0.2 eV (0.61 on average) were 25% off, and 100% had the right sign. So rev-vdW-DF2 missed our pass mark (0.2 eV and 25%, with differences under 50% off and 85% right in sign). Trends between faces are barely tested. No measured case had a halogen, a precursor or a large ligand, or was on Mo or a compound.", "That check is of clean faces. Among spectators only two values were checked, water's binding among O on Ru and CO's barrier to burning among O on Rh (with 0.44 of a layer, against the measured 0.5), and the mean absolute error was 0.18 eV (20% of the mean size) in rev-vdW-DF2, 0.33 (37%) in r²SCAN+rVV10, 0.18 (21%) in optB88-vdW and 0.27 (30%) in RPBE. These are too few for a pass.", "A lower arrangement may exist. A fragment that is no step's reactant has seldom had such a start.", "Of 161 random states and tops on covered faces, a search twice as long from another seed found one lower by over 0.1 eV for 29 (18%), by 1.12 eV at most, and only a higher one for 25. It found one for 1 of the 2 that had none.", "In 14 random cases with no spin in the narrower cells, VASP's r²SCAN+rVV10 gave the saddles' heights over their two ends within 0.008 eV of this program's on average (1.0% of their mean size), and 0.04 eV at worst."], "search": "The learned potential PET-MAD relaxed 72 starts, and then 32 changes to the lowest. Another learned potential relaxed the lowest again. DFT relaxed 6 of the proposed structures.", "reaction": "Cl(g) → Cl*", "its_energy_eV": {"covered": {"rev-vdW-DF2": -3.02, "r²SCAN+rVV10": -3.13, "optB88-vdW": -3.0, "RPBE": -2.36, "range": "0.77 eV, 27% of their mean size (0.13 eV without RPBE)", "signs": "agree"}, "clean": {"rev-vdW-DF2": -3.6, "r²SCAN+rVV10": -3.81, "optB88-vdW": -3.52, "RPBE": -2.95}}, "rise_from_the_clean_face_eV": {"rev-vdW-DF2": 0.58, "r²SCAN+rVV10": 0.68, "optB88-vdW": 0.52, "RPBE": 0.59, "range": "0.16 eV, 27% of their mean size (0.16 eV without RPBE)", "signs": "agree"}, "in_rev-vdW-DF2": {"bonded": "Cl to 2 Rh", "bonded_on_the_clean_face": "Cl to 3 Rh", "bonds_to_the_slab_Å": {"Cl1–Rh(s)": [2.37, 2.41]}, "bader_charge_e": -0.36, "work_function_eV": {"the_layer_alone": 5.45, "with_it": 5.65}, "wavenumbers_cm-1": "81 144 248", "to_the_nearest_spectators_Å": ["Cl1–Cl(l) 3.55", "Cl1–Cl(l) 3.69", "Cl1–Cl(l) 3.94"], "structure_Å": "Cl1 0.00 0.00 1.97; Rh(s) -1.36 0.02 -0.02; Rh(s) 1.31 0.04 -0.01; Cl(l) 1.46 -3.23 1.86; Cl(l) -3.45 1.31 1.98; Cl(l) -0.09 3.93 1.84"}, "run_times": ["a search for a fragment's layers with the learned potential PET-MAD (80 atoms): 1,320 s on 16 vCPUs (AMD EPYC).", "anneals by molecular dynamics, and relaxations with a learned potential, and not DFT, 2 runs (70 to 71 atoms): 82 s each on one shared H100.", "relaxations with a learned potential, and not DFT, 3 runs (70 to 71 atoms): 1 to 2 s each on one shared H100.", "rev-vdW-DF2 relaxation of a slab in our DFT code, 14 runs (70 to 71 atoms): 32 to 179 s each on 16 vCPUs (AMD EPYC, Intel Xeon).", "rev-vdW-DF2 single point on a slab in our DFT code, with a search for lower electronic states, 4 runs (70 to 71 atoms): 22 to 378 s each on 16 vCPUs (AMD EPYC, Intel Xeon).", "a search for a fragment's poses with the learned potential PET-MAD (65 atoms): 40 s on 16 vCPUs (AMD EPYC).", "a search for a fragment's poses among spectators with the learned potential PET-MAD (71 atoms): 178 s on 16 vCPUs (AMD EPYC).", "r²SCAN+rVV10 single point on a slab in our DFT code, with a search for lower electronic states, 2 runs (70 to 71 atoms): 106 to 426 s each on 16 vCPUs (AMD EPYC, Intel Xeon).", "optB88-vdW single point on a slab in our DFT code, with a search for lower electronic states, 2 runs (70 to 71 atoms): 40 to 47 s each on 16 vCPUs (AMD EPYC).", "RPBE single point on a slab in our DFT code, with a search for lower electronic states, 2 runs (70 to 71 atoms): 27 to 56 s each on 16 vCPUs (AMD EPYC).", "rev-vdW-DF2 force constants of an adsorbate by finite differences in our DFT code (71 atoms): 105 s on 16 vCPUs (Intel Xeon)."]}